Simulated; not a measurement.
{"formula": "Nb4Co5Sb5", "space_group": "I-4", "property": "effective masses", "method": {"name": "r²SCAN without spin–orbit coupling or phonons, as the bare bands' conductivity masses, averaged over each edge's carriers at 300 K", "program": "The DFT code and BoltzTraP2 26.3.1", "known_error": "We have no test on the edges of a gap that may lie between d levels, whose masses depend strongly on the functional."}, "notes": ["A carrier's mass is the harmonic mean over directions.", "The distance to the next band is the least at one k-point, among the states within 0.1 eV of the edge.", "Coordinates of k are in the reciprocal axes of the conventional cell."], "caution": "The crystal's structure or ground state is in some doubt; see the notes after the results.", "structure": {"cell": {"a": 9.275, "c": 5.918}, "sites": [["Nb", "8g", 0.0964, 0.199, 0.2553], ["Co", "2a", 0, 0, 0], ["Co", "8g", 0.1075, 0.7132, 0.4776], ["Sb", "2c", 0, 0.5, 0.25], ["Sb", "8g", 0.0913, 0.218, 0.7562]], "relaxed_in": "r²SCAN", "starting_structure": "a calculated one from the Open Quantum Materials Database"}, "values": {"electron_mass_mₑ": 2.0, "electron_masses_by_direction_mₑ": {"in the ab plane": 2.1, "along c": 1.9}, "electron_density_of_states_mass_mₑ": 4.8, "effective_density_of_conduction_states_at_300_K_per_cm3": 2.6e+20, "conduction_bottom_at": "zone-boundary point k = (1, 0, 0)", "distance_to_the_next_conduction_band_eV": 0.01, "hole_mass_mₑ": 2.9, "hole_masses_by_direction_mₑ": {"in the ab plane": 4.1, "along c": 1.8}, "hole_density_of_states_mass_mₑ": 8.0, "effective_density_of_valence_states_at_300_K_per_cm3": 5.7e+20, "valence_top_at": "zone-boundary point k = (0.5, 0, 0.5)", "distance_to_the_next_valence_band_eV": 0.01}, "ground_state": {"method": "r²SCAN", "program": "dft", "energy_above_hull_meV_per_atom": 0, "magnetic_order": "none"}, "notes_on_the_results": {"notes": ["The remaining notes are on the crystal's structure and ground state.", "Without spin–orbit coupling, a narrow gap in r²SCAN of a compound of Sb, Te, Hg or Tl can be too wide as well as too narrow."]}, "run_times": {"this_property": ["r²SCAN single point with band energies, 2 runs (14 atoms, 32 k-points): 17 s (bands at 12 k-points) and 28 s (bands at 42 k-points) on 4 vCPUs (AMD EPYC).", "r²SCAN single point with band energies, 4 runs (14 atoms, 32 k-points): from 38 s (bands at 280 k-points) to 53 s (bands at 320 k-points) on 16 vCPUs (AMD EPYC), summing to 3.0 min.", "BoltzTraP2, band interpolation and Boltzmann transport (14 atoms, 14 bands, 554 irreducible k-points): 24 s on 4 vCPUs (AMD EPYC).", "Together these used 52 vCPU-minutes."]}}